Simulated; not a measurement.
{"formula": "CePtZn", "space_group": "Pnma", "property": "a calculation that gave no result", "of": {"calculation": "magnetocrystalline anisotropy", "settings": {"functional": "r2SCAN", "self-consistent": false}}, "method": {"name": "magnetocrystalline anisotropy, for the crystal as relaxed in r²SCAN", "program": "dft"}, "notes": ["The remaining notes are on the crystal's structure and ground state.", "r²SCAN leaves the 4f electron of trivalent Ce at the Fermi level, which can make an insulator a metal. A partly filled 4f shell has several states in r²SCAN, and a calculation can end in one that is up to 0.1 eV per atom above the lowest.", "r²SCAN can give a metal moments that are too large, or that the real one lacks, and can choose the wrong order."], "caution": "The crystal's structure or ground state is in some doubt; see the notes after the results.", "structure": {"cell": {"a": 7.047, "b": 4.337, "c": 8.084}, "sites": [["Ce", "4c", 0.0327, 0.25, 0.1934], ["Pt", "4c", 0.2642, 0.25, 0.8889], ["Zn", "4c", 0.1477, 0.25, 0.5675]], "relaxed_in": "r²SCAN", "starting_structure": "a calculated one from the Materials Project"}, "ground_state": {"method": "r²SCAN", "program": "dft", "energy_above_hull_meV_per_atom": 0, "magnetic_order": "ferromagnetic", "kind_of_order_is_decided_in_this_method": false}, "notes_on_the_results": {"notes": ["The anisotropy is not settled, since the spins' response to spin–orbit coupling could not be solved.", "The remaining notes are on the crystal's structure and ground state.", "Learned potentials relaxed some other structures of this formula and put them higher, and DFT didn't calculate them, so one may still be lower.", "The magnetic order is undecided, since the lowest states are too close to rank with confidence."]}, "run_times": {"this_calculation": ["r²SCAN single point with force-theorem magnetic anisotropy, stopped by an error (12 atoms, 250 k-points, spin-polarised): 3.5 min on 16 vCPUs (AMD EPYC)."]}}